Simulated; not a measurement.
{"formula": "Y3GaS6", "space_group": "Cmc2_1", "property": "surface energy and band edges", "of": {"face": "(1 1 1)", "terminations": ["Y, with S at 0.37 Å beneath it as cut", "GaS, with S at 0.27 Å beneath it as cut"]}, "method": {"name": "r²SCAN on a slab, with HSE06 for the band edges that are marked so", "program": "dft", "known_error": "In our tests on ten faces, ionisation energies were on average 0.4 eV off in HSE06 and 0.8 in r²SCAN, and up to 1.1 and 1.7 too low (MgO), and seven faces' affinities 0.3 and 0.4 eV off on average, and up to 0.9 and 1.2; the surface energy is untested."}, "notes": ["The band edges are the crystal's own, and leave out the face's states in the gap, which either side may hold.", "The cut breaks 8.9 Y–S (2.67 to 2.96 Å) and 2.2 Ga–S (2.26 Å) bonds per nm², for the two new faces together.", "The slab's two sides differ, so its energy and stress are their means, and any pair of numbers is in the order of the terminations.", "The slab is bare and stoichiometric. A learned potential (PET-OMat) chose its cut and starting positions, from which r²SCAN relaxed it, with its middle held. A reconstruction may have been missed.", "The remaining notes are on the crystal's structure and ground state.", "The gap in r²SCAN is typically 20 to 30% too narrow, by our tests."], "structure": {"cell": {"a": 10.694, "b": 13.287, "c": 6.451}, "sites": [["Y", "4a", 0, 0.0984, 0], ["Y", "8b", 0.185, 0.4002, 0.0875], ["Ga", "4a", 0, 0.2996, 0.6251], ["S", "4a", 0, 0.2832, 0.2758], ["S", "4a", 0, 0.459, 0.7691], ["S", "8b", 0.1626, 0.03, 0.2928], ["S", "8b", 0.1647, 0.2331, 0.8025]], "relaxed_in": "r²SCAN", "starting_structure": "a calculated one from the Materials Project", "slab": {"atoms": 60, "thickness_A": 15.3, "surface_cell": {"a": 8.53, "b": 10.69, "gamma": 80.2}}}, "values": {"mean_surface_energy_J_per_m2": 0.72, "ionisation_energy_eV": [5.93, 5.95], "electron_affinity_eV": [3.43, 3.45], "ionisation_energy_hse06_eV": [6.31, 6.26], "electron_affinity_hse06_eV": [3.22, 3.17], "empty_surface_states_below_conduction_bottom_eV": 0.52, "mean_tensile_surface_stress_averaged_over_directions_N_per_m": 0.4, "outer_atoms_move_out_from_slab_middle_A": [{"Y": -0.5}, {"Ga": -0.26, "S": -0.06}]}, "ground_state": {"method": "r²SCAN", "program": "dft", "energy_above_hull_meV_per_atom": 0, "magnetic_order": "none"}, "run_times": {"this_property": ["The learned potential PET-OMat, first guess at the structure, which DFT may not use (20 atoms): 14 s on 4 vCPUs (Intel Xeon).", "The learned potential PET-OMat, screening and relaxations of candidate slabs, 4 runs (at most 128 atoms): from 67 s (1 face) to 7.2 min (13 faces) on 16 vCPUs, summing to 13 min.", "r²SCAN relaxation in a fixed cell, 8 runs (cell with vacuum): from 19 s (40 atoms, 6 k-points, 4 steps) to 53 s (60 atoms, 6 k-points, 4 steps) on 16 vCPUs, summing to 4.3 min.", "r²SCAN single point, 16 runs: from 12 s (40 atoms, 12 k-points, cell with vacuum) to 8.2 min (200 atoms, 4 k-points, cell with vacuum) on 16 vCPUs, summing to 29 min.", "r²SCAN single point, 8 runs: from 18 s (20 atoms, 32 k-points) to 42 s (40 atoms, 4 k-points, cell with vacuum) on 4 vCPUs, summing to 4.7 min.", "r²SCAN single point (200 atoms, 16 k-points, cell with vacuum): 12 min on 32 vCPUs (AMD EPYC).", "r²SCAN single point with band energies, 4 runs (60 atoms, cell with vacuum): from 41 s (8 k-points, bands at 14 k-points) to 1.8 min (6 k-points, bands at 17 k-points) on 16 vCPUs, summing to 4.6 min.", "r²SCAN single point with band energies, 2 runs (20 atoms, bands at 1 k-point): 8 s (16 k-points) and 12 s (36 k-points) on 4 vCPUs (AMD EPYC).", "HSE06 single point with band energies (20 atoms, 36 k-points, bands at 3 k-points): 22 s on 32 vCPUs (AMD EPYC).", "HSE06 single point, 4 runs (40 atoms, 4 k-points, cell with vacuum): 28 to 92 s each on 16 vCPUs, summing to 3.8 min.", "Together these used 22 vCPU-hours.", "These runs were for 7 cuts of its faces together."]}}